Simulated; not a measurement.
{"formula": "Pd6Si2B", "space_group": "P-62m", "property": "electric field gradients and quadrupole couplings", "method": {"name": "r²SCAN", "program": "our DFT code", "known_error": "In our tests on 74 crystals, 83 quadrupole couplings of various elements lay typically 10% from the measured ones, and within 25% four times in five, though small ones can be far off."}, "notes": ["The gradients are for atoms at rest. Vzz is the tensor's principal value of largest size. A coupling is the size of eQVzz/h, for the isotope's tabulated quadrupole moment Q (Stone, IAEA, INDC(NDS)-0833, 2021). A site's number counts its element's sites in the structure's order."], "caution": "Some of these results are doubtful; see the notes after them.", "structure": {"cell": {"a": 6.576, "c": 3.166}, "sites": [["Pd", "3f", 0.2445, 0, 0], ["Pd", "3g", 0.5968, 0, 0.5], ["Si", "2c", "1/3", "2/3", 0], ["B", "1b", 0, 0, 0.5]], "relaxed_in": "r²SCAN", "starting_structure": "a calculated one from the Alexandria database"}, "values": {"sites": {"Pd1": {"Vzz_1e21_V_per_m2": 0.77, "asymmetry": 0.6, "isotope": "105Pd", "quadrupole_coupling_size_MHz": 12.3, "highest_NQR_line_MHz": 3.47}, "Pd2": {"Vzz_1e21_V_per_m2": 5.46, "asymmetry": 0.99, "isotope": "105Pd", "quadrupole_coupling_size_MHz": 87.2, "highest_NQR_line_MHz": 23.1}, "Si": {"Vzz_1e21_V_per_m2": 2.76, "asymmetry": 0.0}, "B": {"Vzz_1e21_V_per_m2": -0.4, "asymmetry": 0.0, "Vzz_axis": "along c", "isotope": "11B", "quadrupole_coupling_size_MHz": 0.397, "highest_NQR_line_MHz": 0.198}}}, "ground_state": {"method": "r²SCAN", "program": "our DFT code", "energy_above_hull_meV_per_atom": 57, "magnetic_order": "none"}, "notes_on_the_results": {"notes": ["By Löwdin's projections, B's p orbital along the axis of Vzz holds 0.83 electrons, and the two across it 0.82 each on average. These counts move charge from anions to cations, so they compare only between sites with like neighbours, and to about 0.03 electron. In our tests an imbalance of under 0.2 electron followed the gradient poorly.", "The gradient at Pd1 and Pd2 is what is left of large parts that cancel. In our repeats of gradients over 0.3 × 10²¹ V/m² that passed our other checks, our DFT code's and VASP's sizes differed by over a quarter at 3 of 36 sites of Pd and 12 of 55 of Pt.", "At Pd1, Pd2 and Si, a coarser mesh of k-points may change the gradient by up to a quarter, or by 0.04 × 10²¹ V/m² where it is small.", "Where the asymmetry is near 1, Vzz's sign and axis say little."]}, "run_times": {"this_property": ["Our DFT code, r²SCAN single point with electric field gradients (9 atoms, 4,394 k-points): 19 s on 16 vCPUs (AMD EPYC).", "Our DFT code, r²SCAN single point with electric field gradients (9 atoms, 2,000 k-points): 36 s on 4 vCPUs (AMD EPYC).", "Our DFT code, r²SCAN single point (9 atoms, 1,024 k-points): 41 s on 4 vCPUs (AMD EPYC).", "Together these used 10 vCPU-minutes."]}}